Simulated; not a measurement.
{"formula": "PdAu2In2", "space_group": "R-3m", "property": "plasma frequency and Fermi velocity", "method": {"name": "r²SCAN", "program": "The DFT code and BoltzTraP2 26.3.1", "known_error": "In our tests on 28 metals, its plasma frequencies missed the measured ones by 13% in the median and were mostly too high, most of all in the magnets Fe and FeSn, at 1.7 and 2.6 times the measured."}, "notes": ["BoltzTraP2 interpolated the bands from 264 irreducible k-points. The sums over the Fermi surface are at 300 K, without spin–orbit coupling. The plasma frequency is Drude's, unscreened. All electrons are taken to have one mean free path λ, which isn't calculated. Correlations that make electrons heavier are left out."], "values": {"plasma_frequency_eV": 8.06, "rms_fermi_velocity_1e5_m_per_s": 13.4, "resistivity_times_mean_free_path_1e-16_ohm_m2": 10.3, "lowest_plasma_frequency_eV": 7.14, "highest_plasma_frequency_eV": 8.48, "resistivity_times_mean_free_path_along_best_axis_1e-16_ohm_m2": 9.35, "resistivity_times_mean_free_path_along_worst_axis_1e-16_ohm_m2": 13.0}, "structure": {"cell": {"a": 4.626, "c": 14.889}, "sites": [["Pd", "3a", 0, 0, 0], ["Au", "6c", 0, 0, 0.2013], ["In", "6c", 0, 0, 0.3956]], "relaxed_in": "r²SCAN", "starting_structure": "a calculated one from the Alexandria database"}, "ground_state": {"method": "r²SCAN", "program": "dft", "energy_above_hull_meV_per_atom": 91, "magnetic_order": "none"}, "notes_on_the_results": {"notes": ["The plasma frequency is 8.48 eV in the ab plane and 7.14 along c, with a root mean square of 8.06. On their own k-mesh, these sums have 0.25 states per eV and atom at the Fermi level.", "The resistivity times λ is 9.35 × 10⁻¹⁶ Ω m² in the ab plane and 13.0 along c, with a harmonic mean of 10.3."]}, "run_times": {"this_property": ["r²SCAN single point with band energies, 3 runs (5 atoms, 675 k-points): from 10 s (bands at 94 k-points) to 20 s (bands at 264 k-points) on 4 vCPUs (AMD EPYC), summing to 48 s.", "BoltzTraP2, band interpolation and Boltzmann transport, 2 runs (5 atoms, 3 bands): 7 s (94 irreducible k-points) and 7 s (264 irreducible k-points) on 4 vCPUs (AMD EPYC).", "Together these used 4.1 vCPU-minutes."]}}